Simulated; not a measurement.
{"formula": "YZr5Si5O20(PO4)", "space_group": "C222", "property": "refractive index and optical absorption", "method": {"name": "r²SCAN by independent particles, moved to HSE06's gap, without excitons, local fields, phonons or spin–orbit coupling", "program": "dft", "known_error": "In our tests on 54 crystals with direct gaps over 1.2 eV, it missed the refractive index measured below the gap by 3% on average, while Abbe numbers were about a quarter too high, and absorption near the edge was often only half the measured."}, "notes": ["The remaining notes are on the crystal's structure and ground state.", "The gap in r²SCAN is typically 20 to 30% too narrow, by our tests."], "values": {"refractive_index_at_long_wavelengths": 1.86, "electronic_permittivity": 3.48, "refractive_index_at_589_nm": 1.89, "refractive_index_at_589_nm_by_polarisation": {"along a": 1.94, "along b": 1.86, "along c": 1.86}, "birefringence_at_long_wavelengths": 0.076, "birefringence_at_589_nm": 0.079, "abbe_number": 52, "onset_of_direct_absorption_at_1_per_μm_eV": 6.11, "onset_above_band_gap_eV": 0.27, "onset_of_direct_absorption_at_10_per_μm_eV": 6.76, "direct_absorption_at_589_nm_per_μm": 0, "efficiency_of_an_ideal_solar_cell_0.5_μm_thick_by_direct_absorption_percent": 0.0}, "structure": {"cell": {"a": 5.97, "b": 9.443, "c": 28.424}, "sites": [["Y", "4k", 0.25, 0.25, 0.5861], ["Zr", "2a", 0, 0, 0], ["Zr", "2c", 0.5, 0, 0.5], ["Zr", "4i", 0, 0, 0.3281], ["Zr", "4j", 0, 0.5, 0.1643], ["Zr", "4k", 0.25, 0.25, 0.2461], ["Zr", "4k", 0.25, 0.25, 0.9179], ["Si", "2b", 0, 0.5, 0], ["Si", "2d", 0, 0, 0.5], ["Si", "4i", 0, 0, 0.164], ["Si", "4j", 0, 0.5, 0.3279], ["Si", "4k", 0.25, 0.25, 0.0821], ["Si", "4k", 0.25, 0.25, 0.7533], ["P", "4k", 0.25, 0.25, 0.4145], ["O", "8l", 0.0703, 0.1577, 0.7231], ["O", "8l", 0.0707, 0.1583, 0.0518], ["O", "8l", 0.0707, 0.3417, 0.1124], ["O", "8l", 0.0715, 0.3415, 0.7838], ["O", "8l", 0.0909, 0.3405, 0.4448], ["O", "8l", 0.0921, 0.1597, 0.3841], ["O", "8l", 0.1783, 0.4061, 0.2976], ["O", "8l", 0.1792, 0.0916, 0.1943], ["O", "8l", 0.1795, 0.0917, 0.8662], ["O", "8l", 0.1793, 0.4083, 0.9697], ["O", "8l", 0.186, 0.0892, 0.5298], ["O", "8l", 0.1864, 0.4131, 0.6425]], "relaxed_in": "r²SCAN", "starting_structure": "a calculated one from the Materials Project"}, "ground_state": {"method": "r²SCAN", "program": "dft", "energy_above_hull_meV_per_atom": 18, "magnetic_order": "none"}, "notes_on_the_results": {"notes": ["Every transition is moved up by 1.25 eV, which makes the least direct gap 5.84 eV, as in HSE06. That is also its band gap. The calculated cell is nearly 6 copies of a smaller one, whose bands it folds together, so the least direct gap here may be an indirect gap of that smaller cell.", "The transition across r²SCAN's least direct gap, at Γ in this cell's folded zone, is weak: its Kane energy 2|p|²/m is 0.16 eV, as a mean over polarisations (0.49 along a, 0.00 along b and 0.00 along c). The first transition at that point whose mean Kane energy is 1 eV or more lies 1.24 eV higher.", "Some polarisation reaches 1 per μm at 5.85 eV, and at 6.31 eV all of them do, a spread of 0.46 eV. By axis, it is first reached at 5.85 eV along a, 6.27 eV along b and 6.31 eV along c.", "Up to 13 eV, the mean ε₂, smoothed by 0.1 eV, has peaks of 2.6 at 7.2 eV, 4.9 at 9.3 eV and 4.8 at 10.6 eV.", "The onsets share the error of HSE06's gap. In our tests on crystals other than halides to which it gave 4 to 6 eV, HSE06 missed 14 measured band gaps by 0.4 eV on average, nearly always too narrow, and 28 edges of absorption by as much, either way."]}, "run_times": {"this_property": ["HSE06 single point with band energies (72 atoms, 12 k-points, bands at 3 k-points): 2.3 min on 32 vCPUs (Intel Xeon).", "r²SCAN single point with independent-particle optics (72 atoms, 25 k-points, 485 bands, k·p interpolation between the k-points): 78 s on 16 vCPUs (AMD EPYC).", "r²SCAN single point with independent-particle optics (72 atoms, 25 k-points, 1 k-point for the optics, 182 empty bands): 49 s on 16 vCPUs (AMD EPYC).", "Together these used 1.8 vCPU-hours."]}}